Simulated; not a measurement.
{"formula": "SrCu2Zn9", "space_group": "I4_1/amd", "property": "relaxed structure and formation energy", "method": {"name": "r²SCAN", "program": "dft", "known_error": "On alloys and other crystals with few anions or none in our tests, it missed measured formation enthalpies by 0.05 eV per atom and volumes by 1.5% on average. Its competing phases and elements may have used any of our builds. Put on one zero, their energies agreed within 0.13 meV per atom in nine of ten, but about one magnetic run in fifty ended in another state."}, "notes": ["A learned potential took the relaxation's first steps, and DFT finished it. No distortion of lower symmetry was looked for, except any that an order of spins or orbitals brings, so the crystal may be unstable against one.", "The hull is built from a list of measured and predicted phases of these elements, in the same method. Most of those were relaxed by a learned potential and then loosely by DFT, which in a few left the potential's cell as it was.", "In our tests the cohesive energies of 22 transition metals missed by 0.4 eV per atom on average, and a compound carries its elements' errors in proportion.", "The states at the Fermi level are averaged over about 0.1 eV.", "A label such as Zn1 counts that element's sites, in the structure's order.", "The formation energy is relative to fcc Sr (ferromagnetic in r²SCAN, unlike the real metal; the moments lower that metal by about 8 meV per Sr atom), fcc Cu and hcp Zn.", "Our list of phases has no other structure of this formula, so none was compared."], "values": {"formation_energy_eV_per_atom": -0.216, "energy_above_hull_meV_per_atom": 0, "cohesive_energy_eV_per_atom": 2.12, "band_gap_eV": 0.0, "states_at_fermi_level_per_eV_per_atom": 0.31, "unenhanced_sommerfeld_coefficient_mJ_per_K2_per_mol_of_atoms": 0.73, "density_g_per_cm3": 7.19, "volume_Å3_per_atom": 15.45, "magnetic_order": "none", "dimensions_of_bonding": 3, "is_polar": false, "nearest_neighbours_Å": {"Cu–Zn": 2.5, "Sr–Zn": 3.29}, "neighbours": {"Sr": "18 Zn (8 at 3.29, 8 at 3.37 and 2 at 3.38 Å) and 4 Cu at 3.64 Å", "Cu": "10 Zn (4 at 2.50, 4 at 2.57 and 2 at 2.75 Å) and 2 Sr at 3.64 Å", "Zn1": "4 Cu at 2.75 Å, 8 Zn at 2.81 Å and 2 Sr at 3.38 Å", "Zn2": "2 Cu at 2.50 and 2.57 Å, 8 Zn at 2.58 to 2.81 Å and 2 Sr at 3.29 and 3.37 Å"}, "lowest_mixture_of_other_formulas": [{"formula": "SrCu4Zn9", "space_group": "I4/mcm", "share_of_atoms": 0.583, "formation_energy_eV_per_atom": -0.194, "structure_is_by_analogy": true}, {"formula": "Sr4Zn51", "space_group": "R-3", "share_of_atoms": 0.296, "formation_energy_eV_per_atom": -0.219, "structure_is_from": "the Materials Project"}, {"formula": "SrZn5", "space_group": "Pnma", "share_of_atoms": 0.121, "formation_energy_eV_per_atom": -0.26, "structure_is_from": "the Materials Project"}], "energy_above_that_mixture_meV_per_atom": -7}, "structure": {"origin_choice": 2, "cell": {"a": 10.482, "c": 6.752}, "sites": [["Sr", "4a", 0, 0.75, 0.125], ["Cu", "8d", 0, 0, 0.5], ["Zn", "4b", 0, 0.25, 0.375], ["Zn", "32i", 0.1232, 0.0439, 0.1897]], "relaxed_in": "r²SCAN", "before_relaxation": {"source": "a calculated one from the Alexandria database", "space_group": "I4_1/amd", "origin_choice": 2, "cell": {"a": 10.651, "c": 6.849}, "sites": [["Sr", "4a", 0, 0.75, 0.125], ["Cu", "8d", 0, 0, 0.5], ["Zn", "4b", 0, 0.25, 0.375], ["Zn", "32i", 0.1224, 0.0445, 0.187]]}}, "notes_on_the_results": {"notes": ["The relaxed crystal is itself among the listed phases, one from Alexandria.", "No lower state came from starting with parallel spins."]}, "run_times": {"relaxation_and_ground_state": ["The learned potential PET-MAD, first guess at the structure, which DFT may not use (24 atoms): 12 s on 4 vCPUs (Intel Xeon).", "r²SCAN single point, 2 runs (24 atoms): 26 s (96 k-points, light settings) and 30 s (32 k-points, spin-polarised) on 4 vCPUs.", "r²SCAN single point, 3 runs (24 atoms): from 8 s to 27 s (both of those: 96 k-points, spin-polarised, light settings) on 16 vCPUs, summing to 46 s.", "r²SCAN relaxation (24 atoms, 108 k-points, 4 steps): 19 s on 16 vCPUs (Intel Xeon).", "r²SCAN single point with band energies (24 atoms, 160 k-points, bands at 81 k-points): 28 s on 16 vCPUs (Intel Xeon).", "Together these used 29 vCPU-minutes."]}}